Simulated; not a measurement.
{"formula": "MnAsSe", "space_group": "Pmn2_1", "property": "magnetic moments under pressure", "method": {"name": "r²SCAN, from cells of slightly less and more volume with the shape and atoms relaxed, at 0 K", "program": "dft", "known_error": "In our tests of r²SCAN on three strongly magnetic metals, the net moment's fall with pressure was within 12% of the measured one in two of them, but three times too small in YFe₂, and in 29 crystals whose d ln m/d ln V was 1 or more, another meta-GGA found no magnetic order in half, and typically differed by a factor of two in the rest."}, "notes": ["r²SCAN can give V, Cr or Mn moments that are too large, or that the real metal lacks, and may then make it far too soft. In one test, on ten metals in which a third or more of the atoms were of those elements and had at least 1 μB, three bulk moduli were 24 to 43% below the measured ones, and the rest within 18%.", "The remaining notes are on the crystal's structure and ground state.", "r²SCAN can give a metal moments that are too large, or that the real one lacks, and can choose the wrong order.", "r²SCAN's large moments on Mn made several metals' volumes over 5% too large in our tests."], "caution": "The crystal's structure or ground state is in some doubt; see the notes after the results.", "structure": {"cell": {"a": 3.822, "b": 5.132, "c": 6.274}, "sites": [["Mn", "2a", 0, 0.2527, 0], ["As", "2a", 0, 0.4442, 0.3793], ["Se", "2a", 0, 0.0663, 0.614]], "relaxed_in": "r²SCAN", "starting_structure": "a calculated one from the Alexandria database"}, "values": {"log_moment_slope_with_log_volume": 0.64, "hydrostatic_bulk_modulus_GPa": 59.8}, "ground_state": {"method": "r²SCAN", "program": "dft", "energy_above_hull_meV_per_atom": 168, "magnetic_order": "antiferromagnetic"}, "notes_on_the_results": {"notes": ["With 2% less and more volume (steps of 0.02 in ln V), and the shape and atoms relaxed, in the same magnetic order, the pressure changes by +1.23 and −1.16 GPa, which is a bulk modulus of 59.8 GPa. Each 1% of volume changes a by 0.47%, b by 0.24% and c by 0.29%.", "The integral of the spin density's size, which is 1.50 μB per atom, changes by −1.31% when squeezed and by +1.24% when stretched, so d ln m/d ln V is 0.64.", "The remaining notes are on the crystal's structure and ground state.", "The crystal's relaxation moved far from the starting structure."]}, "run_times": {"this_property": ["r²SCAN relaxation in a fixed cell, 6 runs (12 atoms, 352 k-points, spin-polarised): from 28 s (2 steps) to 82 s (4 steps) on 16 vCPUs, summing to 5.1 min."]}}